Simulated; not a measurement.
{"material": "amorphous Ba₃₁Ti₁₀Te₅₉ oxide", "family": "optical oxide films and glasses", "design": {"base": "Te", "second": "Ti", "second_percent": 10, "third": "Ba", "third_percent": 31, "fourth": null, "fourth_percent": 0}, "nominal_atomic_percent": {"Ba": 11.52, "O": 62.83, "Te": 21.93, "Ti": 3.72}, "method": "One cell of this glass, which learned potentials quenched from the melt and DFT then relaxed. One cell's values scatter about the glass's. Springs kept the hot anions from pairing. So fast a quench leaves more disorder than a real glass has, and the composition may really crystallise or unmix. VASP then calculated the cells in r²SCAN+rVV10 at one k-point, without spin. A cell counts as relaxed if no force is over 0.15 eV/Å. A learned potential proposes how the ions follow a strain or a field, and directions in which it slides are pinned. That can leave one cell's modulus a fifth too high. The moduli are Voigt's averages, an upper bound. Neighbours are counted within 1.32 times the cation's usual distance to its three nearest anions, and their means are over the cations. The mean bond length averages each kind of bond's median. The formation energy is from the elements' crystals and molecules, whose runs had their own cutoff and k-meshes, with no correction. The electrons' responses are plain r²SCAN's. The spectrum is of independent electrons on a finer mesh, with the empty bands raised by HSE06's shift. Tauc's line is fitted where α is 30,000 to 200,000 per cm, and no gap is given where it ends well below the cells' lowest transitions. The index is at 633 nm, from ε∞ in a finite field, with that spectrum's dispersion.", "check_against_measurements": {"summary": "Against measurements on dense films and bulk glasses of oxides and oxynitrides, this method's mean error, and its root-mean-square error in a change, were: density 1% low and 5% (45 cases); Young's modulus 18% low and 21% (29 cases); index 1% high and 3% (34 cases); dielectric constant κ 3% low and 37% (76 cases); Tauc gap 13% low and 23% (31 cases, and 1 with no value). Over amorphous materials of all sorts, they were 1% high and 2% for 50 bond lengths, and 1% high and 13% for 53 coordination numbers. No formation energy or thermal conductivity was compared.", "properties": {"density": {"bar": "met", "least_change_taken_as_resolved": "12%"}, "Young's modulus": {"bar": "missed, with an error in a change of 21% (23% among films), against a bar of 11% and 64% for predicting no change", "least_change_taken_as_resolved": "26%"}, "refractive index": {"bar": "missed, with an error in a change of 4.1% among films, against a bar of 3.5% and 19% for predicting no change", "least_change_taken_as_resolved": "7%"}, "dielectric constant κ": {"bar": "missed, with an error in a change of 37% (45% among films), against a bar of 15% and 90% for predicting no change", "least_change_taken_as_resolved": "57%"}, "Tauc gap": {"bar": "missed, with an error in a change of 23%, against a bar of 9% and 39% for predicting no change", "least_change_taken_as_resolved": "26%"}, "mean bond length": {"bar": "missed, with an error in a change of 2.7% among films, against a bar of 2% and 22% for predicting no change", "least_change_taken_as_resolved": "4%"}, "mean coordination number": {"bar": "missed, with an error in a change of 13% (15% among films), against a bar of 10% and 69% for predicting no change", "least_change_taken_as_resolved": "17%"}}}, "atoms_in_the_cell": {"Ba": 12, "O": 64, "Te": 22, "Ti": 4}, "density_g_per_cm3": 5.255, "youngs_modulus_gpa": 38.28, "mean_coordination": 5.237, "mean_bond_length_angstrom": 2.352, "formation_energy_ev_per_atom": -1.978, "bulk_modulus_gpa": 31.16, "shear_modulus_gpa": 14.777, "failures": [], "structure_from_the_learned_potential": {"cubic_cell_side_angstrom": 12.043, "positions_angstrom": {"Ba": [[5.782, 1.362, 4.846], [5.417, 1.956, 0.111], [8.68, 7.597, 8.38], [9.255, 1.996, 10.659], [5.986, 4.033, 8.643], [2.458, 3.997, 6.014], [1.126, 7.221, 8.401], [8.889, 3.593, 2.354], [3.849, 7.789, 2.99], [9.85, 10.772, 6.218], [9.046, 8.006, 2.771], [4.075, 9.891, 10.277]], "O": [[9.722, 1.644, 5.413], [3.851, 10.281, 3.724], [3.575, 8.895, 7.65], [0.735, 0.469, 9.602], [7.912, 9.051, 5.825], [8.294, 5.95, 1.399], [5.175, 4.896, 6.058], [3.634, 2.426, 4.046], [0.355, 11.742, 7.161], [11.83, 6.784, 1.51], [11.373, 8.425, 9.831], [0.574, 4.66, 8.048], [2.033, 2.572, 8.36], [10.2, 11.804, 11.541], [11.454, 4.366, 5.698], [0.479, 10.418, 11.459], [5.255, 11.843, 8.251], [8.409, 6.221, 10.693], [6.24, 3.437, 3.028], [3.722, 3.482, 1.569], [7.636, 0.422, 6.562], [9.605, 3.473, 7.65], [1.852, 2.723, 11.139], [4.356, 2.224, 6.992], [2.812, 4.965, 9.449], [1.296, 3.407, 3.239], [7.454, 1.793, 8.714], [5.268, 5.818, 1.693], [7.09, 11.789, 10.749], [9.281, 5.903, 4.487], [0.729, 9.178, 6.375], [11.601, 2.76, 9.625], [6.605, 9.081, 10.001], [10.096, 0.842, 8.178], [11.244, 4.906, 3.078], [10.682, 6.521, 6.837], [11.264, 11.787, 4.474], [1.521, 9.959, 8.96], [10.835, 1.918, 2.762], [2.856, 6.564, 6.34], [2.843, 7.588, 10.54], [7.423, 3.237, 5.983], [10.767, 8.993, 0.763], [1.441, 0.846, 3.869], [6.559, 8.77, 3.326], [1.39, 9.015, 2.048], [1.974, 5.972, 3.035], [7.305, 11.408, 3.897], [9.144, 10.772, 1.984], [0.44, 5.234, 10.791], [4.544, 2.211, 9.774], [4.324, 9.692, 0.952], [0.012, 11.348, 1.971], [9.114, 10.046, 9.47], [5.208, 7.878, 5.402], [5.203, 6.076, 10.116], [10.34, 5.599, 9.238], [6.92, 4.065, 11.729], [10.093, 4.091, 11.867], [2.984, 0.177, 11.391], [7.472, 5.781, 7.175], [5.048, 0.238, 2.133], [7.671, 1.163, 1.601], [11.023, 9.268, 3.864]], "Te": [[7.012, 5.932, 0.018], [7.114, 11.98, 8.398], [1.292, 0.935, 11.444], [11.9, 1.541, 8.097], [6.343, 9.625, 4.961], [11.644, 10.273, 9.765], [7.91, 10.054, 10.909], [4.686, 4.476, 2.891], [3.544, 5.905, 10.937], [4.409, 7.287, 7.052], [6.983, 5.091, 5.53], [11.11, 6.028, 4.847], [0.508, 8.291, 0.535], [3.575, 1.339, 8.448], [10.424, 5.768, 11.147], [1.841, 10.456, 7.095], [7.279, 11.43, 1.993], [0.416, 10.407, 3.611], [0.763, 5.032, 1.996], [11.585, 1.665, 4.406], [2.44, 2.007, 2.68], [3.588, 11.031, 2.028]], "Ti": [[1.142, 3.914, 9.779], [8.759, 2.094, 6.822], [10.875, 4.819, 7.604], [10.63, 10.883, 0.919]]}}, "structure_relaxed_by_dft": {"cubic_cell_side_angstrom": 12.146, "positions_angstrom": {"Ba": [[5.917, 1.402, 4.942], [5.727, 1.81, 12.117], [8.803, 7.558, 8.322], [9.559, 2.409, 10.652], [5.954, 3.94, 8.712], [2.596, 3.995, 6.077], [1.074, 7.337, 8.478], [9.09, 3.594, 2.469], [3.957, 7.823, 2.879], [9.726, 11.052, 5.95], [9.138, 8.02, 2.834], [4.104, 10.019, 10.253]], "O": [[9.76, 1.814, 5.265], [3.914, 10.331, 3.582], [3.491, 9.022, 7.694], [0.202, 0.605, 9.674], [7.83, 9.134, 6.043], [8.467, 5.935, 1.492], [5.191, 4.882, 6.041], [3.779, 2.346, 4.056], [0.17, 11.82, 7.14], [11.845, 6.671, 1.482], [11.146, 8.53, 9.59], [0.858, 4.811, 8.041], [2.009, 2.381, 8.397], [10.433, 0.57, 0.011], [11.693, 4.341, 5.817], [12.102, 10.622, 11.354], [5.47, 11.834, 8.54], [8.663, 6.311, 10.877], [6.426, 3.612, 3.312], [4.114, 3.369, 1.546], [7.668, 0.68, 6.989], [9.647, 3.643, 7.584], [1.546, 2.675, 11.151], [4.425, 2.161, 7.132], [3.039, 4.813, 9.558], [1.652, 3.563, 3.217], [7.297, 1.707, 9.533], [5.49, 5.815, 1.704], [6.763, 11.402, 11.281], [9.542, 5.95, 4.56], [0.592, 9.215, 6.458], [11.665, 3.122, 9.247], [7.13, 9.148, 9.731], [10.12, 1.055, 8.055], [11.574, 4.889, 3.24], [10.899, 6.453, 6.943], [11.33, 12.028, 4.319], [1.242, 10.137, 9.007], [11.214, 2.106, 2.627], [2.86, 6.601, 6.487], [3.1, 7.561, 10.308], [7.413, 3.269, 6.122], [10.798, 8.963, 0.875], [1.494, 0.914, 3.728], [6.64, 8.807, 3.464], [1.201, 8.948, 2.277], [2.16, 6.055, 2.424], [7.543, 11.414, 4.118], [9.044, 10.785, 1.741], [0.655, 5.367, 10.765], [4.419, 2.174, 9.913], [4.234, 9.737, 0.82], [11.964, 11.255, 1.85], [9.433, 10.434, 11.005], [5.105, 8.009, 5.476], [5.379, 5.912, 10.334], [10.536, 5.617, 9.31], [7.266, 4.02, 11.913], [10.431, 4.342, 12.018], [2.734, 0.075, 11.041], [7.383, 5.782, 7.324], [4.761, 0.302, 1.968], [7.636, 1.165, 1.992], [10.936, 9.475, 3.981]], "Te": [[7.247, 5.879, 0.08], [7.286, 12.142, 8.781], [1.113, 0.863, 11.444], [11.997, 1.598, 8.01], [6.316, 9.658, 5.073], [11.405, 10.363, 9.631], [7.691, 9.767, 11.381], [4.84, 4.501, 2.885], [3.649, 5.921, 10.991], [4.361, 7.432, 7.156], [7.009, 5.099, 5.643], [11.348, 6.021, 4.981], [0.363, 8.274, 0.718], [3.601, 1.247, 8.55], [10.655, 5.966, 11.177], [1.632, 10.553, 7.132], [7.332, 11.507, 2.211], [0.268, 10.49, 3.519], [0.78, 4.935, 1.909], [11.859, 1.725, 4.278], [2.656, 2.053, 2.612], [3.482, 11.059, 1.923]], "Ti": [[1.26, 4.011, 9.765], [8.949, 2.205, 6.758], [11.162, 4.741, 7.725], [10.561, 11.111, 0.594]]}}, "run_times": ["melt and quench on the learned potential PET-MAD-S 1.6 (with VASP's single points, to correct its pressure), 6 runs (99 to 102 atoms): 8,649 to 14,675 s each on 4 vCPUs (AMD EPYC).", "r²SCAN+rVV10 relaxation in VASP, 6 runs (99 to 102 atoms): 919 to 5,905 s each on 16 vCPUs (AMD EPYC).", "r²SCAN response to a field in VASP, 4 runs (99 to 102 atoms): 1,152 to 5,127 s each on 16 vCPUs (AMD EPYC, Intel Xeon).", "r²SCAN+rVV10 force constants in VASP, 4 runs (99 to 102 atoms): 709 to 1,242 s each on 16 vCPUs (AMD EPYC).", "r²SCAN+rVV10 elastic constants in VASP, 6 runs (99 to 102 atoms): 1,298 to 2,225 s each on 16 vCPUs (AMD EPYC).", "HSE06 levels in VASP, 4 runs (99 to 102 atoms): 266 to 630 s each on 16 vCPUs (AMD EPYC).", "r²SCAN optical spectrum in VASP, 4 runs (99 to 102 atoms): 615 to 1,437 s each on 16 vCPUs (AMD EPYC, Intel Xeon)."]}